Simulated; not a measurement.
{"material": "amorphous SiO₂/largely crystalline HfO₂ with an oxide layer of 50% W and 50% Zr, at 10.9×10¹⁴ cations/cm²", "family": "thinner and thicker dipole layers between amorphous silica and largely crystalline hafnia", "design": {"dopant": "Zr", "codopant": "W", "share": 50, "cations": 12}, "added_cations_1e14_per_cm2": {"W": 5.44, "Zr": 5.44}, "method": "Learned potentials made this structure. NEP89 quenched the two films, and PET-MAD relaxed them, and then, with every mass set to 25 u, melted the middle of the stack at 5000 K, held it at 3200 K for 4.5 ps, cooled it to 1400 K in 9 ps and then to 100 K, and relaxed it. r²SCAN at 500 eV (PAW, Γ point, dipole correction) then relaxed it for up to 12 steps, towards 0.12 eV/Å. Atoms tagged 0 stayed where the potentials put them, and those tagged 2 moved as one body. The undoped stacks' and crystalline oxides' values were calculated beforehand in the DFT code, with the same PAW files. A threshold shift is the vacuum step of a blank, which is the same stack with a layer of HfO₂, less this stack's. The blank's layer has as many cations as this one. What HSE06 adds to the blank is taken from a blank with eight. No cell was tested for whether bonds still join the silica to the hafnia.", "check_against_measurements": "At this dose the method failed its check. With La, Al and Y, mean shifts from the blank were 0.37 V off, where predicting no shift gives 0.29, though the three came out in the measured order. From the stack with no layer, which wasn't the check's zero, they were 0.20 V off. The measured values were interpolated or scaled from other doses, and the other elements and quantities are unchecked at this one. No measured shift was compared for W. No measured shift was compared for Zr.", "limits": "There is no silicon channel, gate metal or fixed charge, and the layer was put at the interface by hand. The potentials have no explicit long-range electrostatics. PET-MAD's energies favour large dipoles more than r²SCAN's do, so it probably exaggerates differences between layers. The slab's free faces can set its gap. The melt's height is fixed by an assumed volume for each oxide, which the added thickness mostly repeats.", "note": "This is one small glass. Its step scatters from glass to glass by 0.6 to 1.2 V, depending on the layer, so only the mean of many is a prediction. A state's shares are as the DFT code divides it among the atoms, and another division would give other shares.", "zero_of_the_shifts": "The blank only adds HfO₂ to HfO₂, which should shift nothing, yet its vacuum step lies 0.41 ± 0.05 V from that of the stack with no layer, for an unknown cause. So the zero of these shifts is unsure by about that much, and those from the blank were mostly more negative than the measured ones. This layer's mean shift is negative from the blank and positive from the stack with no layer, so the calculation doesn't show which way it moves a threshold.", "threshold_shift_of_all_cells_V": {"mean": -0.16, "standard_error": 0.068, "cells": 128, "mean_from_the_stack_with_no_layer": 0.25}, "r2SCAN": {"vacuum_step_hafnia_less_silica_eV": -1.495, "slab_gap_eV": 3.062, "highest_filled_state_shares": {"O": 0.94, "Si": 0.0, "Hf": 0.05, "Zr": 0.0, "W": 0.0}, "lowest_empty_state_shares": {"O": 0.39, "Si": 0.0, "Hf": 0.03, "Zr": 0.05, "W": 0.54}, "threshold_shift_V": 0.137, "largest_force_left_eV_per_angstrom": 0.083, "dopants": {"W": {"effective_coordination_number": 4.27, "oxygen_bond_angstrom": 1.812, "share_of_its_oxygens_on_Si": 0.04, "share_of_its_oxygens_on_Hf": 0.44}, "Zr": {"effective_coordination_number": 5.21, "oxygen_bond_angstrom": 2.054, "share_of_its_oxygens_on_Si": 0.23, "share_of_its_oxygens_on_Hf": 0.43}}, "Si_O_Si_bridges": 44, "oxygens_on_one_Si": 8, "O_O_bonds": 0}, "structure_from_the_learned_potentials": {"cell_angstrom": [10.5, 10.5, 32.0], "elements": "O Si O Si O O O Si Si Si Si O O O O O O O Si O O O O O O O O Si Si O O O Si Si Si Si O O O O O Si O Si Si O O Si O O O Si Si Si O O Si O O O O O O O O O O Si Si O O Si O O O O Hf O Hf O Hf O O O O O O O Hf O O O O Hf O Hf Hf Hf Hf Hf O O O O O O O O Hf Hf O O O O O O O O Hf Hf O O Hf O Hf O O Hf O Hf O Hf O O Hf O Hf O Hf Hf O Hf O O O O O O O Zr O Zr O O O O O O O O W O O O O W O W Zr W O Zr W O W O O O O O Zr O O Zr O O", "tags": "111000110111011110001100110111010010110011110001111000000001000001000001122112111111121221121221221122221211112111222112122222222112112122121122111111111111111111111111111111111111111111", "positions_angstrom": [[9.111, 3.751, 11.977], [3.933, 10.15, 13.257], [6.066, 2.88, 9.248], [8.991, 2.382, 6.543], [5.299, 9.043, 7.442], [9.316, 6.219, 5.457], [2.503, 10.016, 14.082], [8.726, 0.022, 12.855], [4.609, 7.704, 8.025], [2.263, 5.166, 11.543], [7.898, 2.682, 11.793], [1.72, 10.289, 10.411], [9.418, 9.768, 7.804], [9.785, 0.071, 11.593], [7.03, 5.369, 9.842], [5.731, 7.099, 11.982], [4.499, 4.847, 9.879], [3.86, 3.095, 8.33], [1.38, 1.75, 6.902], [6.755, 5.609, 5.449], [1.552, 1.985, 13.031], [4.497, 7.759, 9.667], [10.026, 8.776, 5.456], [5.055, 3.831, 6.19], [6.487, 3.558, 11.645], [8.076, 1.804, 10.429], [8.08, 2.36, 7.897], [4.346, 7.6, 11.305], [9.67, 5.257, 11.633], [0.739, 5.336, 12.1], [10.437, 7.407, 7.655], [8.003, 1.504, 12.928], [5.292, 5.45, 6.123], [2.692, 6.386, 6.474], [2.603, 0.838, 9.581], [8.342, 5.941, 9.083], [4.053, 9.078, 12.034], [9.601, 5.525, 10.016], [0.071, 2.704, 6.815], [8.96, 0.892, 5.838], [2.016, 4.641, 10.007], [0.457, 9.562, 11.107], [3.11, 6.557, 11.643], [2.957, 2.319, 12.181], [9.948, 10.167, 6.306], [8.339, 5.241, 7.642], [8.464, 3.611, 5.624], [7.216, 1.768, 9.079], [7.34, 9.589, 15.928], [0.934, 8.646, 12.321], [4.846, 9.981, 14.576], [4.161, 2.634, 6.808], [5.199, 0.071, 7.957], [8.218, 5.172, 6.023], [0.951, 0.298, 6.304], [2.693, 2.35, 6.136], [10.4, 7.28, 6.024], [2.547, 5.174, 7.567], [3.906, 0.121, 8.935], [10.367, 8.555, 10.012], [8.208, 7.57, 8.923], [5.4, 6.366, 7.49], [3.919, 6.022, 5.44], [6.625, 0.3, 8.665], [1.715, 1.569, 8.465], [2.933, 2.034, 10.615], [4.995, 1.237, 6.831], [9.597, 8.398, 8.654], [3.162, 4.442, 8.895], [3.12, 7.67, 7.368], [1.366, 6.71, 5.622], [5.974, 4.201, 10.183], [7.147, 9.31, 18.726], [1.879, 9.75, 26.556], [1.88, 6.252, 26.56], [4.917, 9.582, 22.769], [3.901, 7.774, 22.58], [1.877, 2.75, 26.557], [0.451, 7.987, 21.708], [0.583, 6.257, 22.84], [4.227, 1.064, 22.382], [8.155, 1.218, 17.668], [0.316, 3.132, 22.975], [3.198, 3.206, 22.198], [6.953, 4.429, 21.486], [4.284, 4.503, 24.547], [10.022, 4.476, 20.936], [9.534, 4.508, 24.546], [3.03, 8.001, 26.132], [8.478, 7.029, 15.057], [3.195, 5.833, 22.616], [9.537, 8.0, 24.547], [8.383, 0.978, 20.288], [3.026, 1.001, 26.129], [6.805, 1.003, 24.743], [8.508, 7.853, 19.389], [0.444, 9.75, 25.027], [5.695, 6.252, 25.031], [7.389, 7.812, 22.413], [8.911, 4.311, 22.528], [9.53, 1.007, 24.544], [1.559, 4.503, 24.742], [9.57, 9.754, 26.495], [9.568, 2.755, 26.496], [5.595, 2.687, 22.897], [9.572, 6.252, 26.502], [8.94, 8.72, 21.162], [4.358, 8.263, 16.76], [0.118, 5.16, 19.107], [9.087, 0.386, 22.38], [6.809, 4.504, 24.741], [1.43, 9.488, 16.229], [0.298, 0.649, 18.009], [3.091, 2.337, 19.073], [4.28, 1.002, 24.546], [7.131, 6.252, 26.56], [4.321, 9.753, 26.504], [2.642, 0.447, 21.497], [4.788, 4.536, 22.381], [8.276, 1.003, 26.128], [7.646, 9.798, 22.996], [4.321, 6.25, 26.5], [8.28, 8.001, 26.131], [1.564, 8.002, 24.741], [3.026, 4.5, 26.131], [7.128, 2.754, 26.558], [6.811, 8.001, 24.742], [5.691, 2.753, 25.03], [7.13, 9.751, 26.557], [2.06, 0.758, 19.707], [8.303, 2.326, 22.435], [5.692, 9.751, 25.031], [5.632, 6.566, 22.847], [0.204, 9.732, 22.848], [0.441, 2.753, 25.027], [8.465, 5.82, 18.737], [8.278, 4.503, 26.13], [1.555, 1.002, 24.74], [6.523, 5.231, 19.486], [0.443, 6.253, 25.031], [2.734, 10.019, 18.192], [1.583, 4.491, 22.192], [4.286, 8.008, 24.549], [4.318, 2.752, 26.499], [0.288, 1.584, 20.374], [1.751, 4.606, 17.782], [7.668, 4.572, 16.038], [6.9, 7.147, 20.474], [9.79, 3.299, 18.499], [0.728, 8.968, 14.242], [9.624, 10.118, 14.142], [3.333, 4.23, 18.943], [10.34, 1.919, 15.412], [10.139, 5.687, 16.948], [0.89, 9.379, 19.774], [2.661, 1.66, 15.855], [8.413, 6.276, 22.782], [8.71, 6.34, 12.373], [1.709, 7.292, 17.806], [4.677, 4.894, 20.401], [1.36, 2.388, 14.835], [5.203, 0.497, 17.155], [3.606, 5.806, 15.827], [4.985, 5.386, 17.944], [3.066, 3.94, 12.348], [9.605, 1.606, 18.932], [5.338, 1.14, 20.777], [1.017, 8.919, 17.984], [3.496, 10.236, 16.138], [8.362, 6.043, 16.529], [6.847, 6.94, 17.314], [6.847, 2.352, 20.914], [6.903, 10.422, 17.342], [7.67, 9.28, 12.708], [5.078, 6.7, 16.416], [1.899, 4.907, 20.223], [2.376, 8.16, 21.501], [9.722, 8.55, 17.775], [5.878, 6.828, 14.834], [4.019, 1.233, 12.771], [1.584, 5.825, 16.092], [10.367, 6.992, 19.975], [0.908, 7.115, 14.835], [7.277, 7.42, 13.19], [6.847, 3.327, 19.173], [1.394, 4.16, 14.926]]}, "structure_after_r2SCAN": {"cell_angstrom": [10.5, 10.5, 32.0], "elements": "O Si O Si O O O Si Si Si Si O O O O O O O Si O O O O O O O O Si Si O O O Si Si Si Si O O O O O Si O Si Si O O Si O O O Si Si Si O O Si O O O O O O O O O O Si Si O O Si O O O O Hf O Hf O Hf O O O O O O O Hf O O O O Hf O Hf Hf Hf Hf Hf O O O O O O O O Hf Hf O O O O O O O O Hf Hf O O Hf O Hf O O Hf O Hf O Hf O O Hf O Hf O Hf Hf O Hf O O O O O O O Zr O Zr O O O O O O O O W O O O O W O W Zr W O Zr W O W O O O O O Zr O O Zr O O", "tags": "111000110111011110001100110111010010110011110001111000000001000001000001122112111111121221121221221122221211112111222112122222222112112122121122111111111111111111111111111111111111111111", "positions_angstrom": [[9.124, 3.759, 11.965], [4.019, 10.2, 13.228], [6.066, 2.882, 9.245], [8.991, 2.382, 6.543], [5.299, 9.043, 7.442], [9.316, 6.219, 5.457], [2.606, 10.086, 14.073], [8.742, 0.053, 12.836], [4.609, 7.704, 8.025], [2.284, 5.192, 11.535], [7.902, 2.7, 11.785], [1.728, 10.304, 10.416], [9.418, 9.768, 7.804], [9.783, 0.092, 11.56], [7.029, 5.372, 9.837], [5.759, 7.115, 11.989], [4.5, 4.846, 9.877], [3.86, 3.095, 8.33], [1.38, 1.75, 6.902], [6.755, 5.609, 5.449], [1.608, 2.014, 13.014], [4.514, 7.763, 9.666], [10.026, 8.776, 5.456], [5.055, 3.831, 6.19], [6.49, 3.57, 11.642], [8.071, 1.816, 10.426], [8.08, 2.36, 7.897], [4.378, 7.619, 11.304], [9.689, 5.261, 11.63], [0.759, 5.35, 12.096], [10.437, 7.407, 7.655], [8.008, 1.528, 12.922], [5.292, 5.45, 6.123], [2.692, 6.386, 6.474], [2.608, 0.845, 9.579], [8.342, 5.941, 9.083], [4.104, 9.104, 12.024], [9.604, 5.536, 10.017], [0.071, 2.704, 6.815], [8.96, 0.892, 5.838], [2.022, 4.654, 10.008], [0.463, 9.577, 11.106], [3.133, 6.581, 11.64], [3.005, 2.348, 12.156], [9.948, 10.167, 6.306], [8.339, 5.241, 7.642], [8.464, 3.611, 5.624], [7.214, 1.769, 9.076], [7.485, 9.831, 15.857], [0.948, 8.715, 12.356], [4.956, 10.067, 14.536], [4.161, 2.634, 6.808], [5.199, 0.071, 7.957], [8.218, 5.172, 6.023], [0.951, 0.298, 6.304], [2.693, 2.35, 6.136], [10.4, 7.28, 6.024], [2.547, 5.174, 7.567], [3.906, 0.121, 8.935], [10.375, 8.558, 10.014], [8.208, 7.57, 8.923], [5.4, 6.366, 7.49], [3.919, 6.022, 5.44], [6.625, 0.3, 8.665], [1.715, 1.569, 8.465], [2.949, 2.051, 10.596], [4.995, 1.237, 6.831], [9.597, 8.398, 8.654], [3.162, 4.442, 8.895], [3.12, 7.67, 7.368], [1.366, 6.71, 5.622], [5.976, 4.203, 10.177], [7.274, 9.519, 18.61], [2.076, 10.161, 26.537], [2.077, 6.663, 26.542], [5.14, 9.989, 22.743], [4.102, 8.2, 22.559], [2.074, 3.161, 26.538], [0.596, 8.355, 21.716], [0.753, 6.619, 22.832], [4.385, 1.496, 22.361], [8.309, 1.482, 17.621], [0.52, 3.517, 22.962], [3.407, 3.595, 22.184], [7.107, 4.859, 21.456], [4.481, 4.914, 24.528], [10.117, 4.804, 20.917], [9.731, 4.919, 24.527], [3.227, 8.412, 26.113], [8.508, 7.142, 15.092], [3.401, 6.237, 22.612], [9.734, 8.411, 24.528], [8.399, 1.326, 20.253], [3.224, 1.412, 26.11], [7.002, 1.414, 24.724], [8.689, 8.161, 19.398], [0.641, 10.161, 25.008], [5.892, 6.663, 25.012], [7.555, 8.27, 22.378], [9.055, 4.754, 22.518], [9.728, 1.418, 24.525], [1.756, 4.914, 24.723], [9.767, 10.165, 26.476], [9.765, 3.166, 26.478], [5.798, 3.1, 22.881], [9.769, 6.663, 26.484], [9.119, 9.089, 21.107], [4.424, 8.412, 16.734], [0.246, 5.462, 19.134], [9.341, 0.86, 22.332], [7.006, 4.915, 24.722], [1.547, 9.704, 16.228], [0.453, 0.918, 18.063], [3.082, 2.585, 19.107], [4.477, 1.413, 24.528], [7.328, 6.663, 26.541], [4.518, 10.164, 26.486], [2.802, 0.808, 21.521], [5.004, 4.961, 22.365], [8.473, 1.414, 26.11], [7.9, 10.239, 22.937], [4.518, 6.661, 26.481], [8.477, 8.412, 26.112], [1.761, 8.413, 24.722], [3.224, 4.911, 26.112], [7.325, 3.165, 26.539], [7.008, 8.412, 24.724], [5.888, 3.164, 25.012], [7.327, 10.162, 26.538], [2.141, 0.972, 19.739], [8.481, 2.761, 22.407], [5.889, 10.162, 25.013], [5.822, 6.976, 22.833], [0.39, 10.117, 22.835], [0.638, 3.164, 25.009], [8.61, 6.142, 18.729], [8.475, 4.914, 26.111], [1.752, 1.412, 24.721], [6.597, 5.63, 19.402], [0.64, 6.664, 25.012], [2.854, 10.238, 18.191], [1.796, 4.881, 22.234], [4.483, 8.419, 24.531], [4.515, 3.163, 26.48], [0.288, 1.654, 20.486], [1.877, 4.843, 17.803], [7.848, 4.626, 16.065], [7.043, 7.524, 20.443], [9.968, 3.537, 18.581], [0.79, 9.109, 14.273], [9.658, 10.194, 14.117], [3.417, 4.474, 19.022], [10.506, 1.857, 15.423], [10.223, 5.864, 16.975], [1.054, 9.587, 19.782], [2.842, 1.826, 15.764], [8.599, 6.739, 22.741], [8.741, 6.34, 12.393], [1.805, 7.484, 17.791], [4.81, 5.267, 20.384], [1.456, 2.469, 14.809], [5.33, 0.673, 17.094], [3.621, 5.989, 15.683], [4.922, 5.584, 17.899], [3.102, 3.97, 12.332], [9.696, 1.843, 18.939], [5.468, 1.589, 20.75], [1.166, 9.125, 17.984], [3.629, 10.388, 16.11], [8.433, 6.143, 16.56], [6.84, 6.918, 17.35], [7.0, 2.774, 20.908], [7.056, 10.669, 17.269], [7.694, 9.305, 12.693], [5.071, 6.818, 16.375], [2.016, 5.248, 20.253], [2.525, 8.535, 21.554], [9.862, 8.83, 17.767], [5.955, 6.932, 14.834], [4.089, 1.277, 12.722], [1.617, 5.918, 16.06], [10.513, 7.28, 20.003], [0.915, 7.272, 14.893], [7.316, 7.448, 13.192], [6.959, 3.741, 19.144], [1.349, 4.245, 14.93]]}, "run_times": ["melt and quench of 2 cells with the learned potential PET-MAD, 64 runs (186 atoms): 4,592 to 6,851 s each on 4 vCPUs (AMD EPYC).", "r²SCAN relaxation, 128 runs (186 atoms): 148 to 1,033 s each on 16 vCPUs (AMD EPYC, Intel Xeon).", "HSE06 single point, 4 runs (186 atoms): 611 to 1,264 s each on 16 vCPUs (AMD EPYC, Intel Xeon)."]}